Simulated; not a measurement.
{"film": "amorphous In–Ga–Zn oxide (In:Ga:Zn = 10:1:1)", "defect": "one added Cl", "series": "Added Cl atoms in amorphous In–Ga–Zn oxide (In:Ga:Zn = 10:1:1), from site to site", "method": "Plane-wave PAW DFT in our DFT code, at the one k-point (¼, ¼, ¼) and at the film's own fixed lattice. r²SCAN found the structures, with the middle of a smooth cutoff at 330 eV in the searches and then at 540 eV. HSE06, DD-PBE0 and HISS are single points at those structures, at 510 eV. DD-PBE0 has 1/ε∞ = 0.25 of exact exchange, by the film's calculated ε∞, and HISS is a double range-separated hybrid. An even number of electrons was relaxed without spin, and then tested for a lower magnetic state in r²SCAN, but not in the hybrids. \"HSE06, relaxed\" is no single point, but has each structure converged again in HSE06. At each charge DFT relaxed starting structures about the site. Where a first round of those gave a form of the wanted sort, with an even number of electrons, a learned potential proposed more. The lowest form of that sort was taken, which needn't be the lowest in the cell. Where hops were searched, it then settled, step by step, into any lower minimum that it reaches with its charge kept, either over less than 0.2 eV or, if that minimum is no hop away, by a way no higher than its lowest hop. The film wasn't annealed about it. Only the ion Cl⁻ was searched, between the film's atoms or in the place of an O that it pushes out. The first starts lay within about 3.5 Å of the chosen O, and were followed wherever they relaxed to. A formation energy has the Fermi level at the same method's conduction edge, counts Cl from ½Cl₂ at rest, and has Kumagai and Oba's correction for a charge's images. The edges are from a 2×2×2 mesh through Γ. Electrons that spread over more than a quarter of the atoms are the band's, and give no value. Atoms' charges and spins, lengths and harmonic wavenumbers are r²SCAN's, the last with all but the defect's own atoms held. A free energy adds the ideal gases, those atoms' modes and an O₂'s spin states, less the chosen O's three modes for each O of the film that those atoms include or replace, and no other change in the film's vibrations or edges. To see whether the glass itself had relaxed, each of r²SCAN's forms was undone and relaxed, which can miss a gain. A form one hop away wasn't, and may include one. It's the end of a hop that was recorded, and others may end lower. In, Ga and Zn count as bonded to O, F or N within 2.65, 2.35 and 2.5 Å, and to Cl within 0.35 more. Two anions are bonded within 2.1 Å, or 2.3 with Cl. A metal's count of O leaves out an added O₂. Its bond to O is broken or made if it passes that length by 0.15 Å on both sides. Coordinates are in Å from the middle of the defect's anions, or from the O that has most of a lone hole, as are a form's distances to the chosen site and to other forms. The film's change leaves out any atom that is added or taken out, with its bonds.", "film's_making": "The film is modelled by 7 cubic, periodic and stoichiometric cells of 177 atoms, with no surface and no hydrogen of their own. A learned potential cooled each from a melt, at 30 K/ps from 1,900 to 700 K, at no pressure. Most compositions were cooled more slowly, but those like this one then tend to crystallise. 1 more of this film's cells was dropped for beginning to crystallise. r²SCAN relaxed the cells to zero pressure, though a cube keeps a shear stress of about 1 GPa, and aged them: it put a vacancy (neutral, and +2) or a proton at each O, or a hydride beside each metal atom, relaxed, undid that and relaxed again, and kept any form that was over 0.04 eV lower with no O–O or metal–metal bond. A wider search can still find lower ones. A sputtered or ALD film isn't made so, and its structure may differ.", "known_errors": "At 30 sites of ten such defects in three compositions, r²SCAN's search was repeated with up to twice the starts and other random shakes. Of their 55 forms, 51 kept their energy within 0.05 eV. The other four differed by 0.3 to 0.5 eV (20 to 35% of r²SCAN's mean gap), two each way, so a search can miss a lower form. In cells four times as large, relaxed again in r²SCAN at the lower cutoff and with no new search, 55 formation energies moved by 0.13 eV, and 39 levels by 0.12 (root mean squares; both about 9% of that gap). Those of charged added O, of two holes and of two trapped electrons moved by up to 0.5. At the same structures, 16 r²SCAN levels differed in VASP by 0.04 eV, and 47 formation energies by 0.08 (root mean squares; 3 and 6% of that gap).", "lab_check": "No energy or level of this defect in an amorphous film was compared with a measurement, so those and their trends with composition are unchecked. In crystals, the enthalpies of making ZnCl₂, GaCl₃ and InCl₃ from their metals' oxides and Cl₂, with O₂ given off, were compared with measured ones, at 298 K and with r²SCAN's harmonic modes. HSE06's were 0.06 eV off for each Cl (a root mean square; 25% of these small enthalpies), within our bar of 0.2 eV, r²SCAN's 28%, DD-PBE0's 24% and HISS's 9%. HSE06's changes between metals were off by 12% of the measured changes, within our bar of 50%. None has dispersion, which would lower these open crystals, so errors may cancel there. HSE06's gap of amorphous InGaZnO₄ is 21% under measured ones, and DD-PBE0's and HISS's are 8 to 9% over.", "cell": {"atoms": "In60 Ga6 Zn6 O105", "side_Å": 13.24, "film's_density_g/cm³": 6.57}, "site": "cell 3, site 150, an O that was chosen at random, apart from its cell's others", "cell's_gap_eV": {"r²SCAN": 0.88, "HSE06": 1.93, "DD-PBE0": 2.62, "HISS": 2.84, "HSE06, relaxed": 2.02}, "calculated_static_permittivity_in_the_correction": 14.6, "charges": [{"charge": "−1", "starting_structures": "54", "it_is": "a chloride ion", "its_anions": [{"atom": "Cl", "its_metals_(and_how_many_O_each_has)": "Ga at 2.30 Å (4 O), In at 2.79 Å (5 O), In at 2.90 Å (5 O), In at 2.93 Å (6 O)", "Bader_charge_e": -0.67}], "from_the_chosen_site_Å": 3.21, "film's_change": {"furthest_move": "O by 2.66 Å", "move_over_0.5_Å": "13 O, 4 In and 1 Ga", "bonds_broken": "7 In–O and 2 Ga–O", "bonds_made": "13 In–O and 2 Ga–O"}, "atoms_within_3.5_Å_xyz": "Cl 0.00 0.00 0.00; Ga -1.97 -0.64 -0.99; In 0.90 -0.93 2.48; O -2.58 1.07 -0.10; O 1.51 -2.28 0.92; In 1.44 1.96 -1.59; O -0.02 2.87 -0.52; In -1.33 2.35 1.15; O 1.66 0.94 2.29; O -1.18 -2.24 -1.64; O 2.58 0.27 -1.56; In 2.92 -1.24 -0.24; Zn 0.31 -3.20 -0.35; O -1.05 -1.89 2.47", "its_own_atoms'_wavenumbers_cm⁻¹": [286, 214, 145], "formation_energy_eV": {"r²SCAN": -0.57, "HSE06": -0.36, "DD-PBE0": -0.68, "HISS": -0.96, "HSE06, relaxed": -0.37}, "of_which_the_images'_correction_in_r²SCAN_eV": 0.08, "to_add_for_a_free_energy_eV": {"against": "1 bar of Cl₂"}}], "notes": ["At charge −1, the film doesn't go back once the defect is undone, but in r²SCAN stays 0.27 eV over where it began."], "note_on_the_runs": "A run of rough relaxations has up to four, with the time of all and the steps of the longest.", "run_times": ["rough r²SCAN relaxations of a search, in our DFT code, 17 runs (177 to 178 atoms): 99 to 1,785 s each on 4 vCPUs (AMD EPYC, Intel Xeon).", "relaxations with a learned potential, and not DFT (178 atoms): 7 s on one shared H100.", "r²SCAN relaxation and single point, in our DFT code, 3 runs (177 to 178 atoms): 276 to 439 s each on 8 vCPUs (AMD EPYC, Intel Xeon).", "single points in HSE06, DD-PBE0, HISS, with the search for lower states, in our DFT code (178 atoms): 55 s on one H100.", "HSE06 relaxation and single point, in our DFT code (178 atoms): 45 s on one H100.", "r²SCAN force constants by finite differences, in our DFT code, 2 runs (177 to 178 atoms): 243 to 484 s each on 8 vCPUs (AMD EPYC, Intel Xeon).", "the molecule Cl₂ in each method, with its modes, in our DFT code (2 atoms): 186 s on 8 vCPUs (Intel Xeon).", "rough r²SCAN relaxations of a search, in our DFT code (177 atoms): 65 s on 8 vCPUs (AMD EPYC).", "single points in HSE06, DD-PBE0, HISS, with the search for lower states, in our DFT code (177 atoms): 40 s on one H200.", "HSE06 relaxation and single point, in our DFT code (177 atoms): 21 s on one H200.", "single points in r²SCAN, HSE06, DD-PBE0, HISS, with the search for lower states, in our DFT code (177 atoms): 129 s on one H200.", "single points in HSE06, with the search for lower states, in our DFT code (177 atoms): 39 s on one H200."]}